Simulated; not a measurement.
{"material": "an amorphous solid of 5.0% H, 53.5% N, 41.5% Si by atoms, at 2.8 g/cm³", "nominal_atomic_percent": {"H": 5.0, "N": 53.55, "Si": 41.46}, "how_its_cells_were_made": "Learned potentials (NEPs) cooled 6 melts of about 104 atoms (starting temperature 4000 K) at 8.8 to 140 K/ps, at the stated density. Of several coolings of each, the amorphous one of lowest energy was annealed by the learned potential PET-MAD. The amorphous ones were 2 from NEP89 and 4 from the NEP fitted to PBEsol. VASP, in r²SCAN+rVV10 without spin, then relaxed each glass's atoms at 0 K. Springs hindered gas molecules from forming while it was hot. The density is an input. So fast a quench leaves far more dangling bonds than a real film has, and the composition may really crystallise or unmix.", "cell": "Number 5 of 6. One cell's values scatter about the glass's.", "atoms_in_the_cell": {"H": 5, "N": 55, "Si": 43}, "structure": {"method": "A learned potential's quench, last relaxed in r²SCAN+rVV10 by our DFT code.", "cubic_cell_side_angstrom": 10.555, "positions_angstrom": {"H": [[2.08, 7.88, 8.61], [4.39, 2.14, 2.0], [1.95, 8.45, 0.19], [5.38, 7.44, 9.1], [6.84, 3.09, 2.73]], "N": [[6.13, 10.15, 9.84], [7.19, 5.02, 1.9], [10.33, 7.07, 7.4], [5.06, 9.46, 7.41], [3.14, 9.79, 3.88], [1.21, 2.72, 2.34], [6.27, 7.39, 0.24], [3.8, 7.31, 3.09], [9.58, 2.83, 4.13], [9.98, 9.3, 6.49], [5.12, 1.85, 8.32], [0.82, 10.34, 9.27], [7.72, 8.3, 6.27], [9.28, 8.8, 3.62], [6.85, 2.37, 3.45], [2.35, 2.54, 7.86], [3.64, 4.68, 8.99], [0.66, 0.38, 3.95], [4.08, 7.45, 5.7], [3.23, 2.66, 0.08], [0.12, 5.01, 5.52], [5.73, 4.52, 6.94], [4.23, 1.52, 2.79], [2.29, 8.42, 7.77], [0.53, 2.36, 10.23], [10.14, 1.68, 7.53], [1.89, 0.24, 6.53], [2.98, 4.73, 6.22], [6.73, 7.31, 3.16], [10.38, 9.73, 1.24], [0.8, 4.67, 8.34], [7.49, 2.71, 6.68], [3.39, 0.23, 9.06], [10.05, 5.03, 2.68], [4.89, 2.62, 5.47], [9.3, 4.64, 10.43], [1.56, 4.78, 0.57], [6.38, 4.92, 9.67], [7.63, 9.37, 1.27], [1.47, 2.67, 5.2], [4.35, 5.21, 1.24], [5.1, 5.05, 4.02], [2.27, 4.95, 3.46], [9.05, 0.84, 2.45], [7.88, 5.02, 4.79], [4.92, 6.97, 8.31], [8.57, 5.05, 7.63], [1.53, 8.37, 5.07], [8.61, 0.64, 5.17], [2.28, 0.32, 1.21], [8.87, 7.09, 1.21], [8.79, 0.7, 9.96], [7.47, 0.2, 7.52], [4.79, 9.36, 1.75], [8.39, 8.6, 9.03]], "Si": [[5.18, 5.31, 8.48], [6.52, 9.55, 6.5], [4.58, 4.34, 5.52], [3.49, 1.97, 9.02], [1.11, 4.46, 2.23], [8.9, 5.39, 1.44], [3.6, 10.51, 2.35], [6.03, 9.11, 0.64], [5.41, 1.63, 4.06], [1.81, 1.96, 0.89], [5.79, 2.58, 6.95], [0.76, 8.22, 6.56], [5.28, 8.34, 3.18], [7.52, 4.42, 6.43], [8.15, 8.14, 2.44], [9.5, 4.52, 4.29], [8.11, 5.31, 9.31], [5.04, 0.09, 8.62], [10.31, 1.18, 9.22], [6.0, 5.68, 0.69], [7.71, 10.21, 9.11], [2.43, 4.25, 7.83], [8.01, 7.42, 10.26], [0.35, 4.09, 9.99], [6.22, 10.04, 4.36], [8.85, 0.02, 0.98], [10.25, 5.4, 7.2], [3.16, 8.08, 4.49], [8.36, 1.66, 3.77], [1.26, 9.76, 0.34], [3.25, 4.4, 0.13], [2.11, 10.15, 8.14], [8.68, 9.41, 5.16], [4.14, 8.02, 7.21], [10.16, 10.11, 2.91], [1.24, 1.83, 6.72], [8.56, 1.33, 6.73], [6.72, 5.6, 3.55], [1.81, 10.1, 4.9], [1.73, 4.4, 5.08], [0.58, 2.09, 3.83], [8.99, 8.22, 7.43], [3.83, 5.63, 2.94]]}}, "density": {"method": "It's an input.", "g_per_cm3": 2.8}, "pressure": {"method": "The static pressure at that density, in r²SCAN+rVV10 by our DFT code.", "known_error": "It was within 1.5 GPa of VASP's in 19 films. It depends on the quench, and isn't a prediction of a deposited film's stress.", "gpa": -3.3}, "thermal_conductivity": {"method": "Calculated by the harmonic theory of Allen and Feldman, in r²SCAN+rVV10 without spin, by our plane-wave PAW DFT code. That relaxed the cell's atoms again at its volume, to 0.003 eV/Å, and found its force constants by perturbation theory, at 500 eV and the k-point (¼, ¼, ¼). They were interpolated to 4×4×4 wavevectors, with the long-ranged forces of the Born charges. A mode's diffusivity sums its couplings to the others by the heat flux, and we gave that sum's delta function a Gaussian's standard deviation of 1.9 meV, which is four spacings of the lower half of the modes. The modes have Bose–Einstein statistics, and the structure is frozen at every temperature. Anharmonicity, the long free paths of sound waves, any electrons' heat and a film's interfaces are left out.", "known_error": "It failed its check, and can read far too low. For 17 films of silicon nitride, silicon and carbon at room temperature, it gave a median 0.7 of the measured value, and 0.4 to 1.0 for eight in ten. It told them apart no better than one constant does. Hydrogenated silicon came out at a third of the measured value, and a bulk diamond-like carbon at under a tenth. Three carbon films read 0.8 to 1.5 at room temperature, and 0.4 to 0.9 at 100 K.", "cautions": ["Some of these results are doubtful; see the notes after them."], "at_300_k_w_per_m_k": 1.37, "along_x_y_and_z_at_300_k_w_per_m_k": [1.47, 1.02, 1.61], "by_temperature_w_per_m_k": {"100 K": 0.491, "150 K": 0.804, "200 K": 1.05, "250 K": 1.23, "300 K": 1.37, "400 K": 1.55, "500 K": 1.66, "600 K": 1.73}, "notes_on_the_results": {"cautions": ["In this cell, halving or doubling the Gaussian changes the value at 100 K by 21%."]}}, "dielectric_response": {"method": "Perturbation theory in r²SCAN+rVV10 by our DFT code, on a shifted 2×2×2 mesh, with the ions' part from the harmonic modes at Γ. One soft mode can dominate that part in a cell.", "known_error": "These weren't checked against measurements, and defect levels in a quenched cell's gap can inflate them. In 16 cells the electronic constant was a median 7% above that of a method in VASP, and the static one 11%.", "electronic_dielectric_constant": 4.13, "static_dielectric_constant": 8.13, "mean_born_charges_e": {"H": 0.23, "N": -2.44, "Si": 3.1}}, "run_times": ["r²SCAN+rVV10 relaxation, perturbation theory with a field and Allen–Feldman sums in our DFT code (103 atoms): 633 s on 16 vCPUs (AMD EPYC)."]}